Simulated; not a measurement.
{"formula": "Ba3WO6", "space_group": "Fm-3m", "property": "vacancy", "of": {"defect": "W vacancy", "charge": 0}, "method": {"name": "r²SCAN supercell, relaxed in a fixed cell", "program": "dft", "known_error": "In 25 pure metals the vacancy's energy was 0.3 eV from the measured one on average and up to 1.1 eV off, and five vacancies other than O's in compounds with a gap were 0.2 to 1.1 eV too low; no alloy or metallic compound was checked, and of magnetic compounds only two oxides, whose O vacancies were 0.3 and 0.9 eV too high."}, "notes": ["Those differ slightly, which adds to the error of any difference between the runs, and can by itself fail a check.", "Only the neutral defect was calculated, though in a crystal with a gap a charged one may cost less.", "The values leave out spin–orbit coupling.", "The remaining notes are on the crystal's structure and ground state.", "A real form can lie above another if it is made at high pressure or temperature. DFT can also misrank two forms, as r²SCAN puts rutile above anatase, and hcp Co above bcc.", "In a wide-gap oxide of Ti, V, Nb, Ta, Mo or W, the gap in r²SCAN is typically 0 to 15% below the measured edge of absorption, by our tests."], "structure": {"cell": {"a": 8.852}, "sites": [["Ba", "4a", 0, 0, 0], ["Ba", "8c", 0.25, 0.25, 0.25], ["W", "4b", 0.5, 0.5, 0.5], ["O", "24e", 0.2831, 0, 0]], "relaxed_in": "r²SCAN", "starting_structure": "a calculated one from the Materials Project"}, "values": {"formation_energy_with_its_atom_put_in_its_element_eV": null, "element_as": null, "change_of_net_moment_muB": null}, "ground_state": {"method": "r²SCAN", "program": "dft", "energy_above_hull_meV_per_atom": 106, "magnetic_order": "none"}, "notes_on_the_results": {"notes": ["Its energy isn't settled. Of the 39 atoms over 5.1 Å away, it moves 18 by more than the 0.5 Å that is allowed. The largest such move is O's 2.06 Å, so the supercell may be too small for it, or the crystal unstable. The crystal itself has a lower form, into which the defect lets it relax. With the atom put back, the supercell of 60 atoms relaxes to 93 meV per atom under the crystal, or 5.58 eV in all. There O has moved furthest, by 2.46 Å, and to within 0.1 Å the space group is P-1. In a supercell of 60 atoms that repeats every 10.8 Å, the calculation gave 15.38 eV for the vacancy, against bcc W (space group Im-3m). The vacancy is set against the supercell relaxed without it, which lies 5.58 eV under the undistorted crystal. The cell's net moment changed by 4.00 μB. A lone vacancy's energy in this crystal may be very different, so nothing here counts as a value. A learned potential (PET-OMat) finds the crystal itself ready to distort, as DFT does, so DFT started from the undistorted crystal. There was no general search for other minima, and one may be lower. Four further starting structures for DFT had a new bond or two between the vacancy's anions. One of those gave the lowest form. Its lead over the other forms may include the crystal's own gain.", "The remaining notes are on the crystal's structure and ground state.", "The crystal lies 106 meV per atom above another structure of this formula, one built by analogy with a form of Sr₃WO₆, in space group P1."]}, "run_times": {"this_property": ["The learned potential PET-OMat, relaxations of a supercell with a vacancy (59 atoms, 1 defect position): 2.1 min on 16 vCPUs (Intel Xeon).", "r²SCAN relaxation in a fixed cell, 11 runs (6 k-points): from 49 s (60 atoms, 10 steps) to 2.9 min (59 atoms, spin-polarised, 20 steps) on 16 vCPUs (AMD EPYC), summing to 14 min.", "r²SCAN single point, 17 runs: from 24 s (59 atoms, 6 k-points, spin-polarised) to 2.8 min (59 atoms, 3×3×3 k-mesh, spin-polarised) on 16 vCPUs (AMD EPYC), summing to 12 min.", "r²SCAN single point, 2 runs (10 atoms): 6 s (36 k-points) and 12 s (162 k-points) on 4 vCPUs (AMD EPYC).", "r²SCAN single point (59 atoms, 6 k-points, spin-polarised): 2.4 min on 16 vCPUs (AMD EPYC).", "Together these used 8.2 vCPU-hours.", "Its runs, timed or not, include those on the perfect crystal, but not any shared ones behind its element's energy."]}}